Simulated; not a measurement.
{"material": "rock-salt MgO with 1 Ca for Mg in 16 formula units, stress-free", "wanted": "its permittivity, soft modes and gap, as a capacitor's dielectric", "series": ["rock-salt MgO with 1 M for Mg in 16 formula units, stress-free: M changes", "rock-salt MgO with n times 1 Ca for Mg, with its cations in a quasi-random order, stress-free: the share changes", "rock-salt MO with 1 Ca for M in 16 formula units, stress-free: M changes"], "method": "Plane-wave PAW DFT in VASP 6.6.1 (a patched build, r10), at 0 K and without spin, in a neutral periodic cell, Mg₁₅CaO₁₆. It has a cutoff of 600 eV, mostly the GW potentials, a correction for Pulay stress, and 16 k-points, moved a quarter of a step off Γ. The learned potential PET-MAD searched for distortions from 34 shaken starts, and PBEsol relaxed its lowest minimum. Each functional relaxed the atoms and the lattice itself, and went on downhill wherever a vibration at Γ was unstable, alone or with a strain, whose stiffness was taken from the learned potential. So only distortions with this cell's period were tried. Force constants are by central differences: along all 93 directions in PBEsol, and along the soft and polar ones (6 in r²SCAN+rVV10 and 6 in the LDA) in the others, with PBEsol's between the rest. Optical permittivities and Born charges are by perturbation theory, which VASP doesn't have for meta-GGAs. So each permittivity that is labelled r²SCAN+rVV10 has that functional's structure and forces, but PBEsol's optical part and Born charges on that structure. For fields of 1 MV/cm, the atoms are relaxed at fixed strain under the field's forces on their zero-field Born charges, with the symmetry that the field leaves. Gaps are on a finer mesh through Γ. A hybrid's is for the r²SCAN+rVV10 structure, as PBEsol's gap there plus the hybrid's change from it on a coarse mesh. The dielectric-dependent hybrid is PBE0 with its share of exact exchange set to 1 over PBEsol's mean optical permittivity there.", "definitions": "Permittivities are relative and at fixed strain, for one domain with classical ions at 0 K, and have no part from moving walls, hopping defects or carriers. a, b and c are the conventional axes of the ideal rock-salt structure, as this cell deforms them. Where it shears them, values along a, b and c are along the three perpendicular directions that lie nearest to them. A mean is a third of the trace. A numerical range is for every force constant being 0.1 eV/Å² stiffer or softer, and a permittivity is given as over a value where a direction that carries a dipole is too flat to resolve. The permittivity between two fields is the change in electric displacement over the change in field, each applied to the relaxed cell. An axis's soft mode is the lowest transverse vibration that gives at least a tenth of the ions' permittivity along it, or else the one that gives most. Where several give about a tenth, a slight change in the forces can change which that is. A negative frequency is an imaginary one. A polar distortion is one that allows a polarisation which the ions on their ideal sites wouldn't, and may be only a dopant's off-centring. Shifts are from the nearest ideal sites, less the anions' mean shift. Their polarisation has no part from the electrons, and includes that of the atoms that move around a dopant or vacancy, which isn't ferroelectricity. Space groups hold within 0.012 Å, and coordinations are Hoppe's effective ones. A cell's framework is the bonds of the cations on Mg's sites, up to 1.3 times each one's mean length. The cell counts as its phase while it keeps most of the ideal framework's bonds, gains few others, and keeps roughly its shape, so it may be tilted, distorted, or rebuilt around a dopant.", "known_errors": ["Against measurements, where the first method is judged by marks that were set beforehand. In these checks alone, a cell with any polar distortion counts as having a 1/ε of 0, since none of the measured crystals is ferroelectric.", "1/ε of rock-salt oxides at room temperature, in r²SCAN+rVV10, PBEsol and the LDA: 4 values are off by a mean 20%, 32% and 29%, or with signs −18%, −32% and −27% (mark 20%). That passes.", "1/ε between undoped oxides or their axes, in r²SCAN+rVV10, PBEsol and the LDA: 20 changes are off by 23%, 24% and 26% of their mean size (mark 50%); the sign is right in 20, 20 and 20 of 20 (mark 80%). That passes. Scored again afterwards, with each polar cell's own permittivity: 20 changes are off by 24%, 26% and 26% of their mean size; the sign is right in 20, 19 and 20 of 20.", "1/ε with doping or alloying, in rutile, perovskites and MgO, where Al in rutile has only a sign, in r²SCAN+rVV10, PBEsol and the LDA: 7 changes are off by 132%, 122% and 136% of their mean size (mark 50%); the sign is right in 8, 5 and 7 of 10 (mark 80%). That misses. Scored again afterwards, with each polar cell's own permittivity: 7 changes are off by 62%, 72% and 63% of their mean size; the sign is right in 8, 6 and 7 of 10.", "The permittivity in a field has no check against measurements for such oxides.", "Undoped oxides' soft modes at room temperature, in r²SCAN+rVV10, PBEsol and the LDA: 11 values are off by a mean 17%, 27% and 15%, or with signs −14%, −27% and −9% (mark 15%). That misses.", "Undoped oxides' lattice constants at room temperature, in r²SCAN+rVV10, PBEsol and the LDA: 12 values are off by a mean 0.2%, 0.3% and 1.2%, or with signs −0.2%, −0.3% and −1.2% (mark 0.5%). That passes.", "Undoped oxides' optical permittivity, which for the first method is PBEsol's on its structure, in r²SCAN+rVV10, PBEsol and the LDA: 7 values are off by a mean 15%, 16% and 15%, or with signs 15%, 16% and 15% (mark 10%). That misses.", "Undoped oxides' gaps, mostly optical ones, in HSE06, the dielectric-dependent hybrid, r²SCAN+rVV10, PBEsol and the LDA: 18 values are off by a mean 8%, 6%, 29%, 42% and 40%, or with signs −2.6%, 3.0%, −29%, −42% and −40% (mark 10%); 11 changes are off by 38%, 20%, 38%, 48% and 43% of their mean size (mark 50%); the sign is right in 10, 11, 10, 9 and 10 of 11 (mark 80%). That passes.", "Measured films of about Mg₁₃Be₃O₁₆ have a permittivity of 18 (Lee and others), nearly twice MgO's, which this method misses: r²SCAN+rVV10 gives about 9.6, against MgO's 9.5.", "A finer k-mesh moved a soft mode's force constant by up to 0.1 eV/Å² in rutile, anatase and SrTiO₃, which is about 3% of a permittivity of 100, and 30% of one of 1,000. Equivalent axes can differ by as much. Four cases were repeated whole on finer meshes, which moved their gaps by under 1%.", "In the first 63 repeats in Quantum ESPRESSO, with other potentials, PBEsol's 1/ε differed by a median 3%. Soft crystals differed more: KTaO₃'s permittivity was about 330 here and 2,500 there, and BaO's 109 and 75.", "A doped cell is one arrangement, and not an average over them. So the arrangement, and the cell's shape, can decide the sign of a change, and of a trend with the share.", "The learned potential slightly favours polar forms. Of the first 135 cells that were searched again from another seed, two ended lower, by 1 and 4 meV per formula unit. "], "static_permittivity_along_a_b_c": {"r²SCAN+rVV10": [10.4, 10.4, 10.4], "PBEsol": [11.1, 11.1, 11.1], "LDA": [10.3, 10.3, 10.3]}, "mean_static_permittivity": {"r²SCAN+rVV10": 10.4, "PBEsol": 11.1, "LDA": 10.3}, "optical_permittivity_along_a_b_c": {"PBEsol on the r²SCAN+rVV10 structure": [3.24, 3.24, 3.24], "PBEsol": [3.26, 3.26, 3.26], "LDA": [3.19, 3.19, 3.19]}, "along c (the most polarisable axis in PBEsol)": {"static_permittivity's_numerical_range": {"r²SCAN+rVV10": [10.4, 10.5], "PBEsol": [11.0, 11.2], "LDA": [10.3, 10.4]}, "permittivity_between_fields_of_±1_MV_per_cm": {"r²SCAN+rVV10": 10.4, "PBEsol": 11.1, "LDA": 10.3}, "polarisation_gained_in_each_field_uC_per_cm2": {"r²SCAN+rVV10": [0.83, 0.83], "PBEsol": [0.89, 0.89], "LDA": [0.83, 0.83]}, "energy_stored_in_each_field_J_per_cm3": {"r²SCAN+rVV10": [0.42, 0.42], "PBEsol": [0.45, 0.45], "LDA": [0.41, 0.41]}}, "soft_mode_along_a_b_c_per_cm": {"r²SCAN+rVV10": [343, 343, 343], "PBEsol": [327, 327, 327], "LDA": [344, 344, 344]}, "its_share_of_the_ions'_permittivity": {"r²SCAN+rVV10": [0.34, 0.34, 0.34], "PBEsol": [0.32, 0.32, 0.32], "LDA": [0.29, 0.29, 0.29]}, "the_cell's_lowest_and_highest_optical_vibration_per_cm": {"PBEsol": [240, 624]}, "gap_eV": {"r²SCAN+rVV10": 5.55, "PBEsol": 4.49, "LDA": 4.87, "HSE06": 6.46, "dielectric-dependent hybrid": 7.8}, "dielectric-dependent_hybrid's_share_of_exact_exchange": 0.309, "space_group": {"r²SCAN+rVV10": "Im-3m", "PBEsol": "Im-3m", "LDA": "Im-3m"}, "a_b_c_A": {"r²SCAN+rVV10": [4.233, 4.233, 4.233], "PBEsol": [4.253, 4.253, 4.253], "LDA": [4.204, 4.204, 4.204]}, "angles_deg": {"r²SCAN+rVV10": [90.0, 90.0, 90.0], "PBEsol": [90.0, 90.0, 90.0], "LDA": [90.0, 90.0, 90.0]}, "volume_per_formula_unit_A3": {"r²SCAN+rVV10": 18.96, "PBEsol": 19.24, "LDA": 18.58}, "mean_polar_shift_of_Mg_along_a_b_c_A": {"r²SCAN+rVV10": [0.0, 0.0, 0.0], "PBEsol": [0.0, 0.0, 0.0], "LDA": [0.0, 0.0, 0.0]}, "what_explains_them_in_r²SCAN+rVV10": {"by_element": {"Mg": {"mean_bond_A": 2.108, "shortest_bond_A": 2.013, "coordination": 6.0, "largest_shift_A": 0.03, "mean_PBEsol_born_charge_along_a_b_c_e": [1.98, 1.98, 1.98]}, "Ca": {"mean_bond_A": 2.219, "shortest_bond_A": 2.219, "coordination": 6.0, "largest_shift_A": 0.0, "mean_PBEsol_born_charge_along_a_b_c_e": [2.3, 2.3, 2.3]}, "O": {"largest_shift_A": 0.1, "mean_PBEsol_born_charge_along_a_b_c_e": [-2.0, -2.0, -2.0]}}, "framework's_bonds": {"ideal": 96, "lost": 0, "new": 0}, "valence_edge": {"over_the_mean_potential_at_the_oxygen_cores_eV": 121.31, "elements'_shares": {"O": 0.98}}, "conduction_edge": {"over_the_mean_potential_at_the_oxygen_cores_eV": 126.86, "elements'_shares": {"O": 0.48, "Mg": 0.47, "Ca": 0.05}}}, "changes": {"from": "rock-salt MgO, stress-free", "1000 over the mean static permittivity": {"r²SCAN+rVV10": -9.8, "PBEsol": -9.0, "LDA": -9.6, "methods_agree_on_the_sign": "yes"}, "the permittivity between fields of ±1 MV/cm along the most polarisable axis": {"r²SCAN+rVV10": 0.93, "PBEsol": 1.0, "LDA": 0.9, "methods_agree_on_the_sign": "yes"}, "the gap, in eV": {"r²SCAN+rVV10": -0.2, "PBEsol": -0.16, "LDA": -0.17, "HSE06": -0.2, "dielectric-dependent hybrid": -0.31, "methods_agree_on_the_sign": "yes"}}, "r²SCAN+rVV10_structure": {"cell_A": [[4.233, 4.233, 4.233], [4.233, 4.233, -4.233], [-4.233, 4.233, -4.233]], "fractional_positions": {"Mg": "0.2500 0.9972 0.7472; 0.9972 0.2500 0.2528; 0.9972 0.9972 0.0000; 0.9972 0.7555 0.7472; 0.9972 0.5028 0.4945; 0.5028 0.2500 0.7472; 0.2500 0.5028 0.2528; 0.2500 0.7500 0.5000; 0.5028 0.9972 0.5055; 0.7555 0.9972 0.2528; 0.7500 0.2500 0.5000; 0.7445 0.5028 0.7472; 0.5028 0.7445 0.2528; 0.5028 0.5028 0.0000; 0.7500 0.7500 0.0000", "Ca": "0.2500 0.2500 0.0000", "O": "0.0000 0.0000 0.5000; 0.9878 0.2500 0.7378; 0.9878 0.5122 0.0000; 0.5122 0.9878 0.0000; 0.2500 0.9878 0.2622; 0.5000 0.5000 0.5000; 0.0000 0.7500 0.2500; 0.2500 0.5122 0.7378; 0.2500 0.2500 0.5000; 0.5122 0.2500 0.2622; 0.7500 0.0000 0.7500; 0.5000 0.7500 0.7500; 0.2500 0.7500 0.0000; 0.7500 0.5000 0.2500; 0.7500 0.2500 0.0000; 0.7500 0.7500 0.5000"}}, "run_times": ["a search with the learned potential PET-MAD, 3 runs (16 to 32 atoms): 26 to 80 s each on 16 vCPUs (AMD EPYC).", "PBEsol relaxation in VASP, 2 runs (32 atoms): 93 to 113 s each on 32 vCPUs (AMD EPYC).", "PBEsol forces on displaced atoms in VASP (32 atoms): 398 s on 32 vCPUs (AMD EPYC).", "r²SCAN+rVV10 relaxation in VASP (32 atoms): 478 s on 32 vCPUs (AMD EPYC).", "PBEsol permittivity and Born charges by perturbation theory in VASP, 2 runs (32 atoms): 390 to 427 s each on 32 vCPUs (AMD EPYC).", "r²SCAN+rVV10 forces on displaced atoms in VASP, 2 runs (32 atoms): 258 to 369 s each on 32 vCPUs (Intel Xeon).", "r²SCAN+rVV10 relaxation under constant forces in VASP (32 atoms): 405 s on 32 vCPUs (Intel Xeon).", "r²SCAN+rVV10 levels on a fine mesh in VASP (32 atoms): 150 s on 32 vCPUs (AMD EPYC).", "PBEsol relaxation under constant forces in VASP (32 atoms): 116 s on 32 vCPUs (AMD EPYC).", "PBEsol levels on a fine mesh in VASP, 2 runs (32 atoms): 120 to 133 s each on 32 vCPUs (AMD EPYC).", "LDA relaxation in VASP (32 atoms): 120 s on 32 vCPUs (AMD EPYC).", "LDA forces on displaced atoms in VASP (32 atoms): 157 s on 32 vCPUs (AMD EPYC).", "LDA permittivity and Born charges by perturbation theory in VASP (32 atoms): 338 s on 32 vCPUs (Intel Xeon).", "LDA relaxation under constant forces in VASP (32 atoms): 104 s on 32 vCPUs (Intel Xeon).", "LDA levels on a fine mesh in VASP (32 atoms): 102 s on 32 vCPUs (AMD EPYC).", "HSE06 single point in VASP, 3 runs (16 to 32 atoms): 140 to 678 s each on 32 vCPUs (AMD EPYC, Intel Xeon).", "dielectric-dependent hybrid single point in VASP (32 atoms): 550 s on 32 vCPUs (Intel Xeon).", "PBEsol relaxation in VASP, 4 runs (16 atoms): 27 to 160 s each on 16 vCPUs (AMD EPYC, Intel Xeon).", "PBEsol forces on displaced atoms in VASP, 2 runs (16 atoms): 86 to 248 s each on 16 vCPUs (AMD EPYC).", "r²SCAN+rVV10 relaxation in VASP, 2 runs (16 atoms): 439 to 951 s each on 16 vCPUs (AMD EPYC).", "PBEsol permittivity and Born charges by perturbation theory in VASP, 2 runs (16 atoms): 111 to 528 s each on 16 vCPUs (AMD EPYC, Intel Xeon).", "r²SCAN+rVV10 forces on displaced atoms in VASP, 2 runs (16 atoms): 383 to 694 s each on 16 vCPUs (AMD EPYC).", "LDA relaxation in VASP, 2 runs (16 atoms): 36 to 184 s each on 16 vCPUs (AMD EPYC, Intel Xeon).", "LDA forces on displaced atoms in VASP, 2 runs (16 atoms): 42 to 131 s each on 16 vCPUs (AMD EPYC).", "PBEsol levels on a fine mesh in VASP, 2 runs (16 atoms): 38 to 185 s each on 16 vCPUs (AMD EPYC, Intel Xeon)."]}